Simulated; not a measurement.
{"formula": "Cs2Rb5O2Cl3", "space_group": "I4/mmm", "property": "Bader charges", "method": {"name": "r²SCAN+rVV10, with Bader's analysis of the density", "program": "our DFT code", "known_error": "In our tests on over 100 crystals, our DFT code's and VASP's mean charges of an element differed by 0.01 e in the median, and by about 0.3 e at most, in perchlorates, where our DFT code's match a calculation with all the electrons."}, "notes": ["A Bader charge is not an oxidation state: in a salt it's usually smaller, and in an alloy it also counts how the atoms share the space.", "Our own script averages the atoms' charges, and gives any maximum of the density on a bond between two like atoms of a non-metal or metalloid to those atoms."], "caution": "The crystal's structure or ground state is in some doubt; see the notes after the results.", "values": {"mean_charges_e": {"Cs": 0.8, "Rb": 0.8, "O": -1.5, "Cl": -0.87}, "mean_basin_volumes_Å3": {"Cs": 41.9, "Rb": 28.0, "O": 18.7, "Cl": 41.7}}, "structure": {"cell": {"a": 5.377, "c": 27.59}, "sites": [["Cs", "4e", 0, 0, 0.1956], ["Rb", "2a", 0, 0, 0], ["Rb", "8g", 0, 0.5, 0.094], ["O", "4e", 0, 0, 0.0992], ["Cl", "2b", 0, 0, 0.5], ["Cl", "4e", 0, 0, 0.3276]], "relaxed_in": "r²SCAN+rVV10", "starting_structure": "a calculated one from the Alexandria database"}, "ground_state": {"method": "r²SCAN+rVV10", "program": "our DFT code", "energy_above_hull_meV_per_atom": 36, "magnetic_order": "none"}, "notes_on_the_results": {"notes": ["The basins leave out 3% of the cell, where the density is under 0.001 electrons per bohr³.", "The remaining notes are on the crystal's structure and ground state.", "At its size, the gap in r²SCAN+rVV10 is typically 20 to 40% too narrow, by our tests, and can be under half the real one."]}, "run_times": {"this_property": ["Our DFT code, r²SCAN+rVV10 single point with Bader charges (12 atoms, 100 k-points): 30 s on 4 vCPUs (Intel Xeon)."]}}